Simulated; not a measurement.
{"material": "amorphous Ge₃₂As₂₉Se₃₉", "nominal_atomic_percent": {"As": 29.0, "Ge": 32.0, "Se": 39.0}, "how_its_cells_were_made": "A learned potential (a NEP) cooled 6 melts of about 100 atoms (starting temperature 1200 K) at 0.7 K/ps, under 0.3 GPa, and another, PET-MAD, annealed them. VASP, in r²SCAN+rVV10 without spin, then relaxed each glass's atoms and volume at 0 K. The melts were cooled under a load, which was chosen to bring six trial glasses near their measured densities. So fast a quench leaves more disorder than a real glass has, and the composition may really crystallise or unmix.", "cell": "Number 6 of 6. One cell's values scatter about the glass's.", "atoms_in_the_cell": {"As": 30, "Ge": 33, "Se": 40}, "structure": {"method": "A learned potential's quench, last relaxed in r²SCAN+rVV10 by our DFT code.", "cubic_cell_side_angstrom": 14.145, "positions_angstrom": {"As": [[12.09, 0.31, 11.05], [12.0, 12.81, 13.83], [5.31, 13.03, 1.5], [6.7, 0.04, 10.81], [1.96, 13.05, 6.58], [13.61, 11.37, 8.63], [3.37, 12.04, 10.15], [10.93, 11.88, 8.46], [10.21, 6.99, 2.59], [1.75, 13.04, 13.73], [2.86, 12.74, 1.8], [3.74, 6.18, 0.87], [5.76, 12.23, 9.59], [2.75, 2.44, 0.58], [6.81, 4.79, 3.16], [9.21, 5.0, 7.66], [13.16, 1.01, 7.46], [3.13, 10.61, 5.8], [8.85, 11.53, 7.09], [13.69, 12.89, 6.64], [14.04, 12.95, 10.55], [5.04, 2.97, 1.31], [10.33, 6.68, 9.11], [4.69, 6.09, 3.2], [10.3, 12.99, 12.09], [4.81, 0.95, 12.09], [12.12, 6.15, 12.7], [5.27, 4.74, 13.74], [1.04, 1.57, 9.08], [8.75, 5.91, 4.3]], "Ge": [[9.48, 12.54, 3.76], [10.29, 10.98, 10.64], [6.76, 5.14, 8.21], [1.69, 10.09, 7.84], [13.04, 4.15, 13.84], [0.89, 5.15, 11.08], [8.41, 9.37, 10.05], [11.71, 5.17, 10.47], [10.93, 1.26, 5.33], [3.85, 12.87, 12.44], [4.86, 8.64, 3.23], [7.79, 13.26, 12.86], [2.93, 4.38, 4.24], [4.89, 11.17, 14.02], [9.59, 3.07, 1.28], [11.24, 0.14, 8.79], [13.37, 11.38, 12.31], [2.13, 4.49, 1.82], [2.61, 0.92, 2.48], [11.52, 10.98, 1.19], [9.76, 3.71, 3.77], [13.15, 8.9, 2.78], [4.26, 2.97, 8.45], [8.47, 8.76, 2.44], [8.97, 3.18, 9.31], [2.21, 1.06, 5.5], [7.14, 5.65, 0.9], [6.26, 10.19, 10.92], [1.51, 7.8, 4.89], [5.86, 0.95, 0.21], [5.83, 11.45, 4.1], [3.9, 7.33, 9.89], [2.77, 13.96, 8.7]], "Se": [[10.94, 0.04, 3.02], [1.16, 10.68, 13.46], [13.96, 5.06, 1.68], [1.33, 8.46, 2.59], [3.8, 8.21, 5.56], [0.17, 7.01, 12.33], [8.31, 1.08, 0.4], [0.64, 1.38, 3.76], [10.44, 11.06, 5.33], [0.47, 3.15, 12.33], [0.07, 9.22, 6.16], [3.26, 5.19, 10.82], [5.47, 4.08, 6.55], [13.67, 4.96, 9.13], [7.45, 13.28, 4.58], [4.24, 1.02, 4.27], [1.88, 2.84, 7.15], [12.08, 9.59, 11.39], [11.69, 2.29, 0.35], [11.96, 3.36, 4.52], [4.82, 0.66, 7.79], [12.87, 11.26, 3.1], [6.76, 3.65, 10.13], [11.79, 7.64, 4.3], [8.92, 7.23, 10.97], [8.65, 9.2, 7.69], [12.12, 8.77, 0.61], [9.02, 0.93, 8.48], [6.97, 8.04, 0.7], [10.54, 3.18, 11.07], [7.26, 10.81, 13.01], [1.92, 7.84, 8.73], [9.1, 11.11, 1.73], [8.62, 2.22, 5.18], [4.55, 8.68, 11.74], [7.12, 9.12, 4.41], [9.2, 5.02, 14.07], [5.89, 7.35, 8.54], [1.04, 5.59, 5.3], [5.26, 11.34, 6.5]]}}, "density": {"method": "The volume that VASP's r²SCAN+rVV10 gave after the learned potential's quench.", "known_error": "It was about 4% under the measured density in 32 chalcogenide glasses and films.", "g_per_cm3": 4.58}, "thermal_conductivity": {"method": "Calculated by the harmonic theory of Allen and Feldman, in r²SCAN+rVV10 without spin, by our plane-wave PAW DFT code. That relaxed the cell's atoms again at its volume, to 0.003 eV/Å, and found its force constants by perturbation theory, at 300 eV and Γ. They were interpolated to 4×4×4 wavevectors, with the long-ranged forces of the Born charges. A mode's diffusivity sums its couplings to the others by the heat flux, and we gave that sum's delta function a Gaussian's standard deviation of 0.45 meV, which is four spacings of the lower half of the modes. The modes have Bose–Einstein statistics, and the structure is frozen at every temperature. Anharmonicity, the long free paths of sound waves, any electrons' heat and a film's interfaces are left out.", "known_error": "It usually reads low, and it failed its check on changes. For about 35 chalcogenide glasses and films at room temperature, it gave a median of about 0.75 of the measured value, and 0.6 to 1.15 for eight in ten. Most bulk selenides read about 0.7, as did Ge₂Sb₂Te₅, the best-measured film, while one laboratory's films and two Te-rich glasses mostly read high. It followed the changes among bulk Ge–Ga–Se glasses, but among like tellurides it did worse than assuming none. Other temperatures are unchecked, and many such glasses soften or crystallise below 600 K.", "at_300_k_w_per_m_k": 0.183, "along_x_y_and_z_at_300_k_w_per_m_k": [0.211, 0.173, 0.164], "by_temperature_w_per_m_k": {"100 K": 0.161, "150 K": 0.173, "200 K": 0.178, "250 K": 0.181, "300 K": 0.183, "400 K": 0.184, "500 K": 0.185, "600 K": 0.185}}, "dielectric_response": {"method": "Perturbation theory in r²SCAN+rVV10 by our DFT code, on one shifted k-point, with the ions' part from the harmonic modes at Γ. One soft mode can dominate that part in a cell.", "known_error": "These weren't checked against measurements, and defect levels in a quenched cell's gap can inflate them. In 99 chalcogenide cells the electronic constant was a median 6% above that of a method in VASP, and the static one 9%. In this cell, the program warned that the k-points may be too few for this response.", "electronic_dielectric_constant": 10.5, "static_dielectric_constant": 16.4, "mean_born_charges_e": {"As": -0.08, "Ge": 2.05, "Se": -1.64}}, "run_times": ["r²SCAN+rVV10 relaxation, perturbation theory with a field and Allen–Feldman sums in our DFT code (103 atoms): 1,084 s on 16 vCPUs (AMD EPYC)."]}